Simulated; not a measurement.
{"formula": "BaAg3Sb2", "space_group": "C2/m", "property": "optical response and colour of a metal", "method": {"name": "r²SCAN+rVV10", "program": "dft", "known_error": "In our tests on 21 metals, its reflectance near 633 nm missed the measured one by 4 percentage points in the median, but by 19 to 28 in copper, TiN and AuAl₂, and in an earlier test by 38 in VN."}, "notes": ["The spectrum is that of independent particles, without local fields or spin–orbit coupling. The free electrons' damping isn't calculated, but taken as 0.1 eV. The transitions between bands are smeared by 0.1 eV, and their lifetimes, which would smooth peaks and dips, are left out.", "A reflectance is a flat surface's at normal incidence, and the colour is that of its mirror reflection in daylight. They and ε are means over polarisations. The film is free-standing and has that mean ε, and the sunlight is AM1.5G. The sphere is far smaller than the wavelength, and a value for a range is a mean over photon energy.", "r²SCAN+rVV10 puts the filled d bands of Ag too high, so any transitions from them begin too low, in a true metal by some tenths of an eV.", "The lowest plasmon is taken as the first energy at which ε₁ rises through zero with an ε₂ under 2, or under 5 if that zero is sharp. The strongest peak of energy loss can lie far higher. Over 8 eV ε₁ often grazes zero, so the plasmon can be many eV wide, and another zero could have counted. Its energy hasn't been tested against measurement."], "structure": {"cell": {"a": 17.511, "b": 4.648, "c": 8.31, "beta": 114.95}, "sites": [["Ba", "4i", 0.1457, 0, 0.0712], ["Ag", "4i", 0.0411, 0, 0.3873], ["Ag", "4i", 0.3057, 0, 0.538], ["Ag", "4i", 0.4101, 0, 0.3499], ["Sb", "4i", 0.1935, 0, 0.698], ["Sb", "4i", 0.4768, 0, 0.808]], "relaxed_in": "r²SCAN+rVV10", "starting_structure": "a calculated one from the Alexandria database"}, "values": {"unscreened_plasma_energy_of_free_electrons_eV": 2.48, "least_unscreened_plasma_energy_over_polarisations_eV": 1.28, "polarisation_of_plasmon_and_onset": "in the direction in which the crystal conducts best", "lowest_plasmon_eV": 11.26, "interband_onset_eV": null, "reflectance_percent": {"450 nm": 47, "550 nm": 45, "633 nm": 42, "650 nm": 42}, "permittivity_at_633_nm": {"ε1": 9.7, "ε2": 14}, "interband_ε2": {"0.5 eV": 17, "0.75 eV": 11, "1 eV": 11, "1.25 eV": 11, "1.5 eV": 14, "2 eV": 14, "3 eV": 14, "5 eV": 6.4}, "colour_CIELAB": {"L*": 73, "a*": -1, "b*": -2, "C*": 3}, "sunlight_absorbed_by_an_opaque_piece_percent": 56, "daylight_through_a_10_nm_film_percent": 27, "width_of_hyperbolic_range_eV": 0.0, "absorption_of_a_small_sphere_in_water_um2_per_um3": {"400 to 700 nm": 12, "700 to 1350 nm": 4.7}, "mean_interband_ε2_from_800_to_2500_nm": 12}, "ground_state": {"method": "r²SCAN+rVV10", "program": "dft", "energy_above_hull_meV_per_atom": 28, "magnetic_order": "none"}, "notes_on_the_results": {"notes": ["The free electrons' plasma energy is 2.48 eV (3.1 along b, 2.7 along c and 1.3 perpendicular to the bc plane). The plasmon is given for light polarised in the direction in which the crystal conducts best. That polarisation's ε₁ first rises through zero at 0.88 eV, but with an ε₂ of 9.8 that is too damped to count as a plasmon. The lowest zero that is sharp, or has little loss, is the plasmon at 11.26 eV.", "Up to 8 eV, the mean ε₂ of the transitions between bands has a local peak of 16 at 2.4 eV. For light polarised in the direction in which the crystal conducts best, the ε₂ of the transitions between bands is already over 1 at 0.3 eV, the lowest energy that is looked at, so no onset is given. A clear window, in which it stays under 1 just above the plasmon, is looked for only where the plasmon lies under 5 eV.", "At 633 nm, by axis, ε is 5.8 + 18i at 21° from c, 9.0 + 10i along b and 14 + 13i at 45° from a. Depending on the polarisation, the reflectance runs from 37 to 48%, a contrast of 10 points by the unrounded values.", "The absorption of a small sphere of it in water has no strong, clear peak between 0.5 and 5 eV, but rises to 83 μm² per μm³ by 5 eV. The sphere's plasmon needs ε₁ near −3.5 and a small ε₂.", "From 2.76 eV to 3.76 eV, ε₁ is negative for one polarisation and positive for another, and that is the widest of several such stretches. But to count as hyperbolic it has to be larger in size than ε₂ in both, and no such range is 0.05 eV wide. Within that stretch it comes nearest at 3.04 eV, where ε is −3.8 + 13i along c and 4.5 + 15i along b."]}, "run_times": {"this_property": ["r²SCAN+rVV10 single point with independent-particle optics (12 atoms, 192 k-points, 96-point k-mesh for the optics, 193 bands, k·p interpolation between the k-points): 58 s on 16 vCPUs (AMD EPYC)."]}}